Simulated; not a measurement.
{"formula": "Ni4Rh5", "space_group": "I4/mmm", "property": "plasma frequency and Fermi velocity", "method": {"name": "r²SCAN", "program": "The DFT code and BoltzTraP2 26.3.1", "known_error": "In our tests on 28 metals, its plasma frequencies missed the measured ones by 13% in the median and were mostly too high, most of all in the magnets Fe and FeSn, at 1.7 and 2.6 times the measured."}, "notes": ["BoltzTraP2 interpolated the bands from 1170 irreducible k-points. The sums over the Fermi surface are at 300 K, without spin–orbit coupling. The plasma frequency is Drude's, unscreened. All electrons are taken to have one mean free path λ, which isn't calculated. Correlations that make electrons heavier are left out.", "These are the figures of the magnetic order that is given, and can change much with that order.", "The remaining notes are on the crystal's structure and ground state.", "r²SCAN can give a metal moments that are too large, or that the real one lacks, and can choose the wrong order."], "caution": "The crystal's structure or ground state is in some doubt; see the notes after the results.", "structure": {"cell": {"a": 7.855, "c": 3.674}, "sites": [["Ni", "8h", 0.3329, 0.3329, 0], ["Rh", "2a", 0, 0, 0], ["Rh", "8i", 0.3297, 0, 0]], "relaxed_in": "r²SCAN", "starting_structure": "a calculated one from the Alexandria database"}, "values": {"plasma_frequency_eV": 4.94, "rms_fermi_velocity_1e5_m_per_s": 3.47, "resistivity_times_mean_free_path_1e-16_ohm_m2": 8.3, "lowest_plasma_frequency_eV": 4.83, "highest_plasma_frequency_eV": 5.15, "resistivity_times_mean_free_path_along_best_axis_1e-16_ohm_m2": 7.32, "resistivity_times_mean_free_path_along_worst_axis_1e-16_ohm_m2": 8.9, "spin_polarisation_of_current_percent": 36}, "ground_state": {"method": "r²SCAN", "program": "dft", "energy_above_hull_meV_per_atom": 35, "magnetic_order": "ferromagnetic"}, "notes_on_the_results": {"notes": ["The plasma frequency is 4.83 eV in the ab plane and 5.15 along c, with a root mean square of 4.94.", "The resistivity times λ is 8.90 × 10⁻¹⁶ Ω m² in the ab plane and 7.32 along c, with a harmonic mean of 8.30.", "The mean plasma frequency is 4.08 eV for the majority spin and 2.79 eV for the minority spin, which add in squares. In these sums the two spins have 0.45 and 0.52 states per eV and atom, with root-mean-square velocities of 4.20 and 2.68 × 10⁵ m/s. With one relaxation time, the current's spin polarisation is 36%, in favour of the majority spin.", "The remaining notes are on the crystal's structure and ground state.", "The ground state leaves out spin–orbit coupling, which is strong on Rh, and can change or remove the moments, and with them the order and any gap."]}, "run_times": {"this_property": ["r²SCAN single point with band energies, 10 runs (9 atoms, 1,029 k-points, spin-polarised): from 12 s to 46 s (both of those: bands at 390 k-points) on 16 vCPUs, summing to 5.2 min.", "BoltzTraP2, band interpolation and Boltzmann transport, 4 runs (9 atoms): from 17 s (27 bands, 457 irreducible k-points) to 27 s (27 bands, 1,170 irreducible k-points) on 4 vCPUs (Intel Xeon), summing to 84 s.", "Together these used 89 vCPU-minutes."]}}